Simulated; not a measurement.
{"formula": "Sr2MgBi2", "space_group": "Cmc2_1", "property": "refractive index and optical absorption", "method": {"name": "r²SCAN with spin–orbit coupling, by independent particles, with the shift that would give HSE06's gap without the coupling, and without excitons, local fields or phonons", "program": "dft", "known_error": "In our tests it missed 15 measured gaps of compounds of Tl, Pb or Bi by 0.4 eV on average, mostly too low, and eight refractive indices were 4% too high."}, "notes": ["Each transition is smeared by 0.1 eV, which limits how well an onset is placed.", "The remaining notes are on the crystal's structure and ground state.", "The ground state's two gaps alone don't show whether spin–orbit coupling has inverted the bands.", "Without spin–orbit coupling, the gap in r²SCAN+rVV10 of a compound of Pb, Bi or Po can be far wider than the real one, as it is in PbTe and Bi₂Te₃.", "With spin–orbit coupling a gap in r²SCAN+rVV10 is usually too narrow, unless the bands are inverted, so it needn't be nearer the real one than the gap without."], "caution": "Some of these results are doubtful; see the notes after them.", "structure": {"cell": {"a": 4.862, "b": 18.159, "c": 7.985}, "sites": [["Sr", "4a", 0, 0.0268, 0], ["Sr", "4a", 0, 0.2021, 0.3256], ["Mg", "4a", 0, 0.4047, 0.158], ["Bi", "4a", 0, 0.1725, 0.7499], ["Bi", "4a", 0, 0.4345, 0.7861]], "relaxed_in": "r²SCAN+rVV10", "starting_structure": "a calculated one from the Open Quantum Materials Database"}, "values": {"refractive_index_at_long_wavelengths": 3.37, "electronic_permittivity": 11.3, "refractive_index_at_589_nm": 4.13, "refractive_index_at_589_nm_by_polarisation": {"along a": 4.15, "along b": 4.07, "along c": 4.16}, "birefringence_at_long_wavelengths": 0.027, "birefringence_at_589_nm": 0.096, "abbe_number": null, "onset_of_direct_absorption_at_1_per_μm_eV": 0.74, "onset_above_band_gap_eV": 0.23, "onset_of_direct_absorption_at_10_per_μm_eV": 1.77, "direct_absorption_at_589_nm_per_μm": 23, "efficiency_of_an_ideal_solar_cell_0.5_μm_thick_by_direct_absorption_percent": 13.6}, "ground_state": {"method": "r²SCAN+rVV10", "program": "dft", "energy_above_hull_meV_per_atom": 0, "magnetic_order": "none"}, "notes_on_the_results": {"notes": ["Every transition is moved down by 0.02 eV, which without the coupling would make the least direct gap 1.02 eV, as in HSE06. The coupling narrows r²SCAN's least direct gap by 0.46 eV, to 0.57 eV, which the shift makes 0.55 eV. It narrows r²SCAN's band gap by 0.50 eV, and the same change turns the 1.01 eV in HSE06 into 0.51 eV.", "Some polarisation reaches 1 per μm at 0.71 eV, and at 0.84 eV all of them do, a spread of 0.13 eV. By axis, it is first reached at 0.84 eV along a, 0.74 eV along b and 0.71 eV along c.", "Up to 8 eV, the mean ε₂, smoothed, has a peak of 15 at 2.9 eV.", "Light of 589 nm lies above the direct gap, so the index there is the real part of a complex one, which we haven't tested and which can change fast with the wavelength. The mean index doesn't rise from 656 nm to 486, where it is 4.08 and 3.78, so it has no Abbe number.", "Sunlight (AM1.5G) offers 66.4 mA/cm² above the band gap of 0.51 eV, of which a film 500 nm thick on a mirror, with no reflection at its front, absorbs 58.5. With only the radiative loss of a perfect absorber with that gap, a film's efficiency would be 13.6%.", "Without the coupling, by the same functional and shift, absorption would reach 1 per μm at 1.16 eV, which is 0.15 eV above its band gap of 1.01 eV; the spread between polarisations would be 0.18 eV; at 589 nm the absorption would be 13 per μm and the index 4.17; a film's efficiency would be 28.0%.", "The coupling could be strong enough here to have inverted the bands, which this crystal's symmetry wouldn't show. If it has, this isn't an ordinary insulator's spectrum."]}, "run_times": {"this_property": ["r²SCAN single point, 2 runs (10 atoms): 15 s (36 k-points) and 31 s (144 k-points) on 4 vCPUs (AMD EPYC).", "r²SCAN single point with band energies, 2 runs (10 atoms, 36 k-points): 18 s (bands at 8 k-points) and 35 s (bands at 48 k-points) on 4 vCPUs (AMD EPYC).", "HSE06 single point with band energies (10 atoms, 48 k-points, bands at 3 k-points): 62 s on 16 vCPUs (AMD EPYC).", "r²SCAN+SOC single point with band energies (10 atoms, 36 k-points, with a search for the band edges over many further k-points): 23 s on 16 vCPUs (AMD EPYC).", "r²SCAN+SOC ground state and band symmetries (10 atoms, 144 k-points): 1.8 min on 16 vCPUs (AMD EPYC).", "r²SCAN+SOC single point with independent-particle optics (10 atoms, 72 k-points, 1,944-point k-mesh for the optics, 162 empty bands): 29 min on 32 vCPUs (AMD EPYC).", "r²SCAN single point with independent-particle optics (10 atoms, 72 k-points, 1,944-point k-mesh for the optics, 81 empty bands): 5.5 min on 16 vCPUs (AMD EPYC).", "r²SCAN single point with independent-particle optics (10 atoms, 48 k-points, 81 empty bands): 8.7 min on 4 vCPUs (AMD EPYC).", "Together these used 19 vCPU-hours."]}}